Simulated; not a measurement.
{"formula": "Ba8Mg2Au", "space_group": "C2/m", "property": "Mössbauer parameters", "of": {"nucleus": "197Au"}, "method": {"name": "r²SCAN", "program": "dft", "known_error": "Those of linear gold(I) were 11 to 38% too small, and those of square-planar gold(III) up to 1.9 mm/s off, most of all where the measured one is near zero. These runs use the DFT code's usual PAW data, as the ground state did."}, "notes": ["The hyperfine field rests on the calculated magnetic order, leaves out its orbital and dipolar parts, which can be as large, and isn't given as a value. It has hardly been tested at this nucleus, and may be several times off.", "Spin–orbit coupling is left out, which can move the gradients at and beside Au. In our tests it moved some heavy elements' by next to nothing, and Bi's in Bi₂Se₃ by over half.", "The gradients are those of the magnetic state, whose order, uneven filling of the orbitals or slight distortion can give a site a gradient or an asymmetry that the structure's symmetry forbids.", "The line was fitted to shifts from −1.47 to +2.45 mm/s, so one outside that range may be further off.", "The remaining notes are on the crystal's structure and ground state.", "r²SCAN can give a metal moments that are too large, or that the real one lacks, and can choose the wrong order."], "structure": {"cell": {"a": 21.944, "b": 6.192, "c": 8.197, "beta": 107.08}, "sites": [["Ba", "4i", 0.0911, 0, 0.4115], ["Ba", "4i", 0.1454, 0, 0.9501], ["Ba", "4i", 0.2889, 0, 0.709], ["Ba", "4i", 0.4782, 0, 0.2052], ["Mg", "4i", 0.3166, 0, 0.2781], ["Au", "2a", 0, 0, 0]], "relaxed_in": "r²SCAN", "starting_structure": "a calculated one from the Alexandria database"}, "values": {"sites": {"Au": {"isomer_shift_mm_per_s": null, "quadrupole_splitting_mm_per_s": -1.4, "Vzz_1e21_V_per_m2": -12.8, "asymmetry": 0.42, "Vzz_axis": "along b", "contact_hyperfine_field_T": null}}}, "ground_state": {"method": "r²SCAN", "program": "dft", "energy_above_hull_meV_per_atom": null, "magnetic_order": "ferromagnetic", "kind_of_order_is_decided_in_this_method": false}, "notes_on_the_results": {"notes": ["The parameters are for atoms at rest. Velocities are for the γ ray of 77.3 keV. The splitting has the sign of eQVzz, for the ground level's tabulated quadrupole moment Q of +547 mb (Stone, IAEA, INDC(NDS)-0833, 2021).", "At Au the isomer shift comes out as +6.62 mm/s.", "At Au the calculation gives a contact hyperfine field of +70.3 T, counted as positive along the crystal's net spin moment.", "The isomer shift is against a source in Pt, from the density at the nucleus by a straight line that is fitted to the measured shifts of 12 sites. It misses those by nearly a fifth of their range, so the shift isn't given as a value.", "The remaining notes are on the crystal's structure and ground state.", "We don't give the energy above the hull, which is in doubt."]}, "run_times": {"this_property": ["r²SCAN single point with electric field gradients (11 atoms, 405 k-points, spin-polarised): 5.0 min on 16 vCPUs (Intel Xeon).", "r²SCAN single point with electric field gradients on a coarser k-mesh as a check (11 atoms, 200 k-points, spin-polarised): 1.7 min on 16 vCPUs (Intel Xeon).", "Together these used 1.8 vCPU-hours."]}}